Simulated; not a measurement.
{"formula": "ZnNi2SbO6", "space_group": "R3", "property": "plasma frequency and Fermi velocity", "method": {"name": "r²SCAN+U (U = 2.4 eV on Ni)", "program": "The DFT code and BoltzTraP2 26.3.1", "known_error": "In our tests on 28 metals, its plasma frequencies missed the measured ones by 13% in the median and were mostly too high, most of all in the magnets Fe and FeSn, at 1.7 and 2.6 times the measured."}, "notes": ["BoltzTraP2 interpolated the bands from 2756 irreducible k-points. The sums over the Fermi surface are at 300 K, without spin–orbit coupling, averaged over magnetic domains. The plasma frequency is Drude's, unscreened. All electrons are taken to have one mean free path λ, which isn't calculated. Correlations that make electrons heavier are left out.", "These figures depend on the U, and this method can leave a real Mott insulator metallic.", "These are the figures of the magnetic order that is given, and can change much with that order.", "The remaining notes are on the crystal's structure and ground state.", "r²SCAN+U can choose the wrong magnetic order, or give one to a crystal that really has none."], "caution": "Some of these results are doubtful; see the notes after them.", "structure": {"cell": {"a": 5.093, "c": 13.876}, "sites": [["Zn", "3a", 0, 0, 0], ["Ni", "3a", 0, 0, 0.2093], ["Ni", "3a", 0, 0, 0.7196], ["Sb", "3a", 0, 0, 0.5176], ["O", "9b", 0.0059, 0.3089, 0.1194], ["O", "9b", 0.0427, 0.6869, 0.2799]], "relaxed_in": "r²SCAN+U (U = 2.4 eV on Ni)", "starting_structure": "a calculated one from the Alexandria database"}, "values": {"plasma_frequency_eV": 0.29, "rms_fermi_velocity_1e5_m_per_s": 1.15, "resistivity_times_mean_free_path_1e-16_ohm_m2": 741, "spin_polarisation_of_current_percent": 100}, "ground_state": {"method": "r²SCAN+U", "program": "dft", "energy_above_hull_meV_per_atom": 63, "magnetic_order": "ferromagnetic", "kind_of_order_is_decided_in_this_method": false}, "notes_on_the_results": {"notes": ["The resistivity times λ is 740 × 10⁻¹⁶ Ω m² in the ab plane and 745 along c, with a harmonic mean of 741.", "The mean plasma frequency is 0.29 eV for the majority spin and 0.00 eV for the minority spin, which add in squares. In these sums the two spins have 0.02 and 0.00 states per eV and atom. With one relaxation time, the current's spin polarisation is 100%, in favour of the majority spin.", "In this method it has few carriers, whose number rests on a slight overlap of the bands, so these figures are only rough.", "The remaining notes are on the crystal's structure and ground state.", "The magnetic order is undecided, since the lowest states are too close to rank with confidence.", "A distortion to a lower symmetry strains the crystal by up to 2.3% and shifts atoms by up to 0.07 Å, which is averaged out in the structure that is given.", "The crystal comes out as a metal with its U, which suits insulators: a U favours moments, and an order of charges or orbitals that would open a gap can be missed."]}, "run_times": {"this_property": ["r²SCAN+U single point with band energies, 9 runs (10 atoms, 900 k-points, spin-polarised): from 59 s (bands at 365 k-points) to 2.1 min (bands at 689 k-points) on 16 vCPUs (AMD EPYC), summing to 11 min.", "BoltzTraP2, band interpolation and Boltzmann transport, 3 runs (10 atoms, 2 bands): from 3 s (365 irreducible k-points) to 46 s (2,756 irreducible k-points) on 4 vCPUs (AMD EPYC), summing to 54 s.", "Together these used 3.1 vCPU-hours."]}}